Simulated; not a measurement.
{"formula": "Sc5MnIr6", "space_group": "Immm", "property": "relaxed structure and formation energy", "method": {"name": "r²SCAN", "program": "our DFT code", "known_error": "On magnetic metals in our tests, it missed measured formation enthalpies by 0.08 eV per atom and volumes by 2% on average. Its competing phases and elements may have used any of our builds. Put on one zero, their energies agreed within 0.13 meV per atom in nine of ten, but about one magnetic run in fifty ended in another state."}, "notes": ["A learned potential took the relaxation's first steps, and DFT finished it. No distortion of lower symmetry was looked for, except any that an order of spins or orbitals brings, so the crystal may be unstable against one.", "The values with spin–orbit coupling rest on a further run, with no atom moved and the spins started along c. All the others leave it out. In our tests on six compounds, our DFT code and VASP differed by 0.01 eV per atom on average in the coupling's effect on the formation energy.", "The hull is built from a list of measured and predicted phases of these elements, in the same method. Most of those were relaxed by a learned potential and then loosely by DFT, which in a few left the potential's cell as it was.", "In our tests the cohesive energies of 22 transition metals missed by 0.4 eV per atom on average, and a compound carries its elements' errors in proportion.", "The states at the Fermi level are averaged over about 0.1 eV.", "A label such as Sc1 counts that element's sites, in the structure's order.", "The formation energy is relative to hcp Sc (ferromagnetic in r²SCAN, unlike the real metal; the moments lower that metal by about 40 meV per Sc atom), antiferromagnetic δ-Mn (lower in r²SCAN than its usual form) and fcc Ir.", "Our list of phases has no other structure of this formula, so none was compared.", "r²SCAN can give a metal moments that are too large, or that the real one lacks, and can choose the wrong order."], "structure": {"cell": {"a": 4.5, "b": 6.387, "c": 13.487}, "sites": [["Sc", "2a", 0, 0, 0], ["Sc", "4i", 0, 0, 0.3376], ["Sc", "4j", 0.5, 0, 0.1674], ["Mn", "2d", 0.5, 0, 0.5], ["Ir", "4h", 0, 0.2496, 0.5], ["Ir", "8l", 0, 0.251, 0.1661]], "relaxed_in": "r²SCAN", "before_relaxation": {"source": "a calculated one from the Alexandria database", "space_group": "Immm", "cell": {"a": 4.548, "b": 6.354, "c": 13.625}, "sites": [["Sc", "2a", 0, 0, 0], ["Sc", "4i", 0, 0, 0.3371], ["Sc", "4j", 0.5, 0, 0.1673], ["Mn", "2d", 0.5, 0, 0.5], ["Ir", "4h", 0, 0.2482, 0.5], ["Ir", "8l", 0, 0.2517, 0.1656]]}}, "values": {"formation_energy_eV_per_atom": -0.994, "energy_above_hull_meV_per_atom": 20, "cohesive_energy_eV_per_atom": 6.5, "band_gap_eV": 0.0, "states_at_fermi_level_per_eV_per_atom": 0.23, "unenhanced_sommerfeld_coefficient_mJ_per_K2_per_mol_of_atoms": 0.53, "density_g_per_cm3": 12.28, "volume_Å3_per_atom": 16.15, "magnetic_order": "ferromagnetic", "kind_of_order_is_decided_in_this_method": true, "net_moment_μB_per_formula_unit": 4.55, "formation_energy_with_spin_orbit_eV_per_atom": -0.973, "band_gap_with_spin_orbit_eV": 0.0, "states_at_fermi_level_with_spin_orbit_per_eV_per_atom": 0.24, "dimensions_of_bonding": 3, "is_polar": false, "nearest_neighbours_Å": {"Sc–Ir": 2.71, "Mn–Ir": 2.75}, "neighbours": {"Sc1": "8 Ir (4 at 2.75 and 4 at 2.76 Å), 4 Sc at 3.19 Å and 2 Mn at 3.19 Å", "Sc2": "8 Ir (2 at 2.71, 4 at 2.76 and 2 at 2.81 Å), 2 Mn at 3.14 Å and 4 Sc (2 at 3.19 and 2 at 3.21 Å)", "Sc3": "8 Ir (2 at 2.75, 4 at 2.76 and 2 at 2.77 Å) and 6 Sc (4 at 3.19 and 2 at 3.21 Å)", "Mn": "8 Ir (4 at 2.75 and 4 at 2.76 Å) and 6 Sc (4 at 3.14 and 2 at 3.19 Å)", "Ir1": "6 Sc (2 at 2.71, 2 at 2.76 and 2 at 2.77 Å), 2 Mn at 2.76 Å and 6 Ir (4 at 3.18, 1 at 3.19 and 1 at 3.20 Å)", "Ir2": "1 Mn at 2.75 Å, 7 Sc (2 at 2.75, 4 at 2.76 and 1 at 2.81 Å) and 6 Ir (3 at 3.18, 2 at 3.19 and 1 at 3.21 Å)"}, "lowest_mixture_of_other_formulas": [{"formula": "ScIr", "space_group": "Pm-3m", "share_of_atoms": 0.833, "formation_energy_eV_per_atom": -1.122, "structure_is_from": "the Materials Project"}, {"formula": "MnIr", "space_group": "P4/mmm", "share_of_atoms": 0.167, "formation_energy_eV_per_atom": -0.471, "structure_is_by_analogy": true}], "energy_above_that_mixture_meV_per_atom": 20}, "run_times": {"relaxation_and_ground_state": ["The learned potential PET-OMat, first guess at the structure, which DFT may not use (12 atoms): 11 s on 4 vCPUs (AMD EPYC).", "Our DFT code, r²SCAN single point (12 atoms, 48 k-points, spin-polarised): 16 s on 4 vCPUs (Intel Xeon).", "Our DFT code, r²SCAN single point, 9 runs (spin-polarised): from 6 s (12 atoms, 288 k-points, light settings) to 61 s (48 atoms, 60 k-points, light settings) on 16 vCPUs, summing to 4.2 min.", "Our DFT code, r²SCAN relaxation, 3 runs (spin-polarised, 4 steps): from 23 s (12 atoms, 192 k-points) to 2.3 min (24 atoms, 240 k-points) on 16 vCPUs, summing to 3.0 min.", "Our DFT code, r²SCAN single point with band energies (12 atoms, 480 k-points, bands at 220 k-points, spin-polarised): 49 s on 16 vCPUs (Intel Xeon).", "Our DFT code, r²SCAN single point with density of states (12 atoms, 135 k-points, 1,080-point k-mesh for the density of states, spin-polarised): 32 s on 16 vCPUs (Intel Xeon).", "Our DFT code, r²SCAN+SOC single point with density of states (12 atoms, 135 k-points, 1,080-point k-mesh for the density of states): 3.2 min on 16 vCPUs (Intel Xeon).", "Together these used 3.2 vCPU-hours."]}}